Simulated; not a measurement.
{"formula": "CuPdRhS4", "space_group": "Imma", "property": "surface energy and work function", "of": {"face": "(1 1 0)", "terminations": ["half a plane of Cu, with PdRhS4 at 1.24 Å beneath it as cut", "half a plane of Cu, with PdRhS4 at 1.24 Å beneath it as cut"]}, "method": {"name": "r²SCAN on a slab", "program": "dft", "known_error": "In our r²SCAN tests, work functions were 0.2 eV too low on average and up to 0.7 (37 faces of 16 crystals), and five elements' mean surface energies within 21% of measurement; compounds' are untested."}, "notes": ["The surface stress is rough: in our test on one face of a metal, it went from 0.8 to 1.9 N/m with the mesh and the thickness.", "The cut leaves half of one plane on each side, and a face that ends in a whole plane can have very different values.", "The cut breaks 4.1 Cu–S (2.29 Å), 4.1 Pd–S (2.40 Å) and 4.1 Rh–S (2.37 Å) bonds per nm², for the two new faces together.", "The slab's two sides end in the same planes, but their atoms may lie differently, so its energy and stress are their means, and any pair of numbers has one for each.", "The slab is bare and stoichiometric. A learned potential (PET-OMat) chose its cut and starting positions, from which r²SCAN relaxed it, with its middle held. A reconstruction may have been missed, and no other thickness was tried.", "The remaining notes are on the crystal's structure and ground state.", "r²SCAN puts Cu's and Ag's filled d levels too high, so such a compound's gap is typically 0.6 to 1.1 eV too narrow, and can close."], "values": {"mean_surface_energy_J_per_m2": 0.84, "work_function_eV": [5.35, 5.32], "mean_tensile_surface_stress_averaged_over_directions_N_per_m": -0.2, "outer_atoms_move_out_from_slab_middle_A": [{"Cu": -0.83}, {"Cu": -0.74}]}, "structure": {"cell": {"a": 6.974, "b": 7.003, "c": 9.859}, "sites": [["Cu", "4e", 0, 0.25, 0.6275], ["Pd", "4a", 0, 0, 0], ["Rh", "4c", 0.25, 0.25, 0.25], ["S", "8h", 0, 0.0212, 0.2428], ["S", "8i", 0.2347, 0.25, 0.01]], "relaxed_in": "r²SCAN", "starting_structure": "a calculated one from the Alexandria database", "slab": {"atoms": 84, "thickness_A": 14.8, "surface_cell": {"a": 6.98, "b": 13.96, "gamma": 90.1}}}, "ground_state": {"method": "r²SCAN", "program": "dft", "energy_above_hull_meV_per_atom": 0, "magnetic_order": "none"}, "notes_on_the_results": {"notes": ["Another cut of this face gives 0.86 J/m², as the mean of its two sides."]}, "run_times": {"this_property": ["The learned potential PET-OMat, first guess at the structure, which DFT may not use (14 atoms): 9 s on 4 vCPUs (AMD EPYC).", "The learned potential PET-OMat, screening and relaxations of candidate slabs, 3 runs (at most 128 atoms): from 2.4 min (1 face) to 12 min (12 faces) on 16 vCPUs (AMD EPYC), summing to 17 min.", "r²SCAN relaxation in a fixed cell, 6 runs (cell with vacuum): from 62 s (56 atoms, 18 k-points, 5 steps) to 9.8 min (84 atoms, 18 k-points, 6 steps) on 16 vCPUs, summing to 16 min.", "r²SCAN single point, 12 runs: from 41 s (14 atoms, 768 k-points) to 9.3 min (84 atoms, 32 k-points, cell with vacuum) on 16 vCPUs (Intel Xeon), summing to 29 min.", "Together these used 17 vCPU-hours.", "These runs were for 6 cuts of its faces together."]}}